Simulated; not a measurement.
{"formula": "Sc5Ge3", "space_group": "P6_3/mcm", "property": "relaxed structure and ground state", "method": {"name": "revPBE", "program": "dft", "in_general": "The crystal is relaxed with density functional theory in a plane-wave PAW code, using revPBE, a GGA functional, with spin. DFT starts from a learned potential's guess (PET-MAD or PET-OMat) where that lies near the starting structure, and from the starting structure too where the guess goes far. A few collinear magnetic orders are tried wherever a moment survives, and the relaxation keeps the starting symmetry unless such an order lowers it. All this is at 0 K, for perfectly ordered crystals, without zero-point energy, spin–orbit coupling, a Hubbard U or long-range dispersion forces."}, "values": {"volume_Å3_per_atom": 20.71, "density_g_per_cm3": 4.44, "formation_energy_eV_per_atom": -0.821, "band_gap_eV": 0.0, "magnetic_order": "none"}, "structure": {"cell": {"a": 8.017, "c": 5.954}, "sites": [["Sc", "4d", "1/3", "2/3", 0], ["Sc", "6g", 0.2407, 0, 0.25], ["Ge", "6g", 0.6062, 0, 0.25]], "relaxed_in": "revPBE", "starting_structure": "a calculated one from the Materials Project", "before_relaxation": {"space_group": "P6_3/mcm", "cell": {"a": 7.943, "c": 5.912}, "sites": [["Sc", "4d", "1/3", "2/3", 0], ["Sc", "6g", 0.2408, 0, 0.25], ["Ge", "6g", 0.6067, 0, 0.25]]}}, "notes_on_the_results": {"notes": ["Relaxed Sc₅Ge₃: space group P6_3/mcm, 16 atoms in the primitive cell, 20.71 Å³ per atom, 4.44 g/cm³", "Neighbours: Sc1 has 6 Ge at 2.88 Å and 8 Sc (2 at 2.98 and 6 at 3.45 Å). Sc2 has 5 Ge (2 at 2.76, 1 at 2.93 and 2 at 3.22 Å) and 10 Sc (2 at 3.34, 4 at 3.45 and 4 at 3.55 Å). Ge has 9 Sc at 2.76 to 3.22 Å. The shortest Ge–Ge distance is 3.43 Å.", "Formation energy: −0.821 eV per atom, from hcp Sc (space group P6_3/mmc, ferromagnetic in revPBE, unlike the real metal) and Ge (space group Fd-3m).", "Magnetism: no moments. No lower state came from starting with parallel or opposed spins.", "Band gap (revPBE): none, so it is a metal. The density of states at the Fermi level, averaged over about 0.1 eV, is 0.61 per eV per atom."]}, "run_times": {"this_calculation": ["revPBE single point, 10 runs (16 atoms): from 26 s (6×6×6 k-mesh, light settings) to 71 s (150 k-points, spin-polarised, light settings) on 4 vCPUs (Intel Xeon), summing to 7.6 min.", "revPBE single point, 3 runs (spin-polarised, light settings): from 16 s to 41 s (both of those: 16 atoms, 150 k-points) on 16 vCPUs (AMD EPYC), summing to 92 s.", "revPBE relaxation (16 atoms, 175 k-points, 6 steps): 6 s on 16 vCPUs (AMD EPYC).", "revPBE single point with band energies (16 atoms, 175 k-points, bands at 78 k-points): 10 s on 16 vCPUs (AMD EPYC).", "Together these used 59 vCPU-minutes."]}}